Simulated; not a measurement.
{"formula": "Ba3Al(BO3)3", "space_group": "R-3", "property": "point defect", "of": {"defect": "Si on Al's site", "site": ["Al", "3b", 0, 0, 0.5]}, "method": {"name": "r²SCAN supercell at one k-point, searched from several starting structures in PBEsol, relaxed in VASP, given its energies by single points in our DFT code, corrected for its size, and set against HSE06's band edges", "program": "VASP 6.6.1 for the supercells' structures, with our DFT code for their energies, our DFT code for the band edges and the permittivity, and pydefect 0.10.1 for the correction", "known_error": "Twenty donors' levels were 0.15 eV from measured ones on average, but the seven deeper than 0.1 eV were 0.4 off and the worst 1.4; formation energies were 0.5 eV off for Schottky and Frenkel pairs, nearly all in halides, and a like calculation of neutral oxygen vacancies was 0.8 eV off. All those tests but the oxygen vacancies' had VASP's energies for the supercells, and not our DFT code's. The cells weren't relaxed again in our DFT code, which would usually change the energies only slightly."}, "notes": ["Charges from +1 to −1 were calculated, in a supercell of 128 atoms whose images lie 12.6 Å apart. There, at one mean-value k-point, away from Γ, VASP relaxed twelve defect structures with PBEsol, and then, with r²SCAN, the best at each charge that the defect held. A relaxation stops, often at its first step in the second functional, once it is predicted to gain under 4 meV more in the first or 8 meV in the second, and that gain is counted. One that runs out of steps may have up to 50 meV left. The size correction (after Kumagai and Oba) uses a static permittivity of 10.1 to 10.5 by axis. Of two sites it is on the one that is lowest at a charge of +1, by 0.21 eV in PBEsol. Its other charges were started only there, and on another site its levels may differ.", "The remaining notes are on the crystal's structure and ground state.", "The gap in r²SCAN is typically 20 to 30% too narrow, by our tests."], "caution": "Some of these results are doubtful; see the notes after them.", "values": {"host_band_gap_eV": 6.34, "stable_charges": null, "transition_levels": [{"charges": "+1/0", "above_valence_band_eV": null, "below_conduction_band_eV": null}, {"charges": "0/-1", "above_valence_band_eV": null, "below_conduction_band_eV": null}], "formation_energy_with_fermi_level_at_valence_band_top_eV": {"+1": -2.2, "0": null, "-1": 8.68}, "formation_energy_with_fermi_level_in_mid_gap_eV": 0.97, "growth_for_these_energies": {"favours_the_defect": "most", "chemical_potentials_from_elements_at_0_K_eV": {"Si": -0.98, "Al": -1.73}, "in_equilibrium_with": ["solid Ba₃(BO₃)₂ from our own calculations", "solid BaAl₂O₄ from the Materials Project", "solid BaB₂O₄ from our own calculations", "solid BaB₆ from the Materials Project", "solid Ba₂SiO₄ from the Materials Project"]}, "unpaired_electrons": {"+1": 0, "0": 1, "-1": 0}}, "structure": {"cell": {"a": 12.593, "c": 9.005}, "sites": [["Ba", "18f", 0.0377, 0.4717, 0.3012], ["Al", "3a", 0, 0, 0], ["Al", "3b", 0, 0, 0.5], ["B", "18f", 0.051, 0.173, 0.2333], ["O", "18f", 0.0153, 0.2562, 0.1935], ["O", "18f", 0.0268, 0.8914, 0.1315], ["O", "18f", 0.044, 0.1422, 0.3821]], "relaxed_in": "r²SCAN", "starting_structure": "a guess, made by putting other elements into another crystal's structure, and relaxing or resizing it with learned potentials"}, "ground_state": {"method": "r²SCAN", "program": "our DFT code", "energy_above_hull_meV_per_atom": 2, "magnetic_order": "none"}, "notes_on_the_results": {"notes": ["Aligned by the mean electrostatic potential, HSE06's valence-band top lies 0.86 eV below r²SCAN's, and its conduction-band bottom 0.23 eV above r²SCAN's, whose gap is 5.25 eV with the supercell's settings. Unless it is said below, a deep level stays put while those edges move, so its depth changes by that edge's shift.", "The formation energies and levels are from single points in our DFT code with r²SCAN, at the same k-point, on the structures that VASP relaxed: the perfect cell's and the defect's at charges of +1, 0 and −1, and also as the trapped electron distorts it. The elements' energies are our DFT code's too, as the chemical potentials are. The structures, the spins, the orbitals that decide which states count and the relaxation that follows a capture are VASP's. So are r²SCAN's own gap and band edges above.", "The charges' crossing (+1/−1) lies 5.44 eV above the valence-band top.", "At a charge of +1, it has 6 O at 1.80 Å, where Al had 6 O at 1.91 Å. At a charge of −1, it has 3 O at 1.77 Å, where Al had 6 O at 1.91 Å (of which 3 O are now 2.91 Å away), and lies 0.3 Å off the site, and 3 O atoms have moved 1.0 Å away from the defect's site. At a charge of 0 the defect has the localised electron. 28% of its orbital is on one B, with 33% in all on three O and 25% in all on two Ba nearby. The B's 3 bonds to O, of 1.37 to 1.41 Å, lengthen by 0.06 Å. The B moves 0.33 Å relative to those neighbours.", "These energies put the crystal 2 meV per atom above its competing phases of other formulas, which is within the functional's error, so it is taken as level with them, which narrows the chemical potentials' range or fixes them.", "The following capture's numbers are only for information, and aren't settled, since the energy of one of its two charges isn't. At a charge of 0 the defect can capture a hole from the valence-band top, which frees 5.12 eV. The atoms then move, by 2.8 amu^½ Å in mass-weighted distance, and give 1.94 eV to phonons, so the emission peaks at 3.18 eV. Of that relaxation, 0.34 eV is the correction for the cell's size, mostly for the ions' polarisation beyond it. The motion and its forces are only those within the cell. By the forces that set off that motion, the phonons' mean energy is 93 meV, and so the Huang–Rhys factor is 21. That makes the band 1.00 eV wide at half its height in the cold, and 1.03 eV at 300 K. The two states' parabolas cross 1.3 eV up, which is the classical barrier to capture without light. Any error in HSE06's gap passes into these energies.", "At a charge of 0 the electron is loosely trapped. In our tests such ones came out up to 1.1 eV deeper than in HSE06, so that charge's energy and levels aren't settled.", "These numbers aren't settled, and are only for information. The charges that came out stable are +1, 0 and −1. With the Fermi level at the valence-band top, the formation energy came out at 2.92 eV at a charge of 0. A localised carrier's energy is from an orbital of the distorted cell without it, and moves with its band edge from r²SCAN to HSE06. Counted from the valence-band top, the runs put the level (+1/0) at 5.12 eV and the level (0/−1) at 5.75 eV.", "O₂ is taken as no richer than at 1000 K and 1 bar, and all else is at 0 K. With the Fermi level less than 2.20 eV above the valence-band top its energy is below zero, so it would form until it had pushed the Fermi level back.", "Only the nearest neighbours are listed, so longer bonds may be left out. HSE06 often makes so wide a gap too narrow, by a few tenths of an eV or, in the widest, by over 2 eV, so levels may lie further from one edge or both than is given, and one just inside the true gap may be missed. The edges' error also passes into the formation energies of charged states, and of those with a shallow or localised carrier."]}, "run_times": {"this_property": ["Our DFT code, r²SCAN single point (32 atoms, 3×3×3 k-mesh): 16 s on 4 vCPUs (AMD EPYC).", "Our DFT code, HSE06 single point with band energies (32 atoms, 3×3×3 k-mesh, bands at 1 k-point): 84 s on 16 vCPUs (AMD EPYC).", "Our DFT code, r²SCAN single point with band energies (32 atoms, 54 k-points, bands at 4 k-points): 10 s on 16 vCPUs (AMD EPYC).", "Our DFT code, r²SCAN DFPT Γ-point phonons, permittivity and Born charges with their ground state (32 atoms, 3×3×3 k-mesh, further k-points of its own for the field's response): 43 s on 16 vCPUs (AMD EPYC).", "pydefect, finite-size charge corrections, 17 runs: 2 to 4 s each on 4 vCPUs, summing to 42 s.", "Our DFT code, r²SCAN single point, 5 runs (128 atoms, 1 k-point): from 52 s (charged cell) to 2.0 min on 4 vCPUs (Intel Xeon), summing to 6.9 min.", "Our DFT code, r²SCAN single point with band energies (32 atoms, 54 k-points, bands at 14 k-points): 30 s on 4 vCPUs (Intel Xeon).", "Its runs, timed or not, include those on the perfect crystal, and any on an element, but not those behind its hull of competing phases."]}}